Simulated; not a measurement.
{"formula": "YSeF", "space_group": "P6_3/mmc", "property": "refractive index and optical absorption", "method": {"name": "r²SCAN by independent particles, moved to HSE06's gap, without excitons, local fields, phonons or spin–orbit coupling", "program": "dft", "known_error": "In our tests on 54 crystals with direct gaps over 1.2 eV, it missed the refractive index measured below the gap by 3% on average, while Abbe numbers were about a quarter too high, and absorption near the edge was often only half the measured."}, "notes": ["The onsets share the error of HSE06's gap. In our tests on 150 semiconductors to which it gave 1 to 4 eV, HSE06 missed the measured gap by 0.3 eV on average, and was up to about 1 eV too narrow in ionic ones.", "The remaining notes are on the crystal's structure and ground state.", "The gap in r²SCAN is typically 20 to 30% too narrow, by our tests."], "caution": "Some of these results are doubtful; see the notes after them.", "values": {"refractive_index_at_long_wavelengths": 2.22, "electronic_permittivity": 4.91, "refractive_index_at_589_nm": 2.34, "refractive_index_at_589_nm_by_polarisation": {"across c": 2.29, "along c": 2.42}, "birefringence_at_long_wavelengths": 0.123, "birefringence_at_589_nm": 0.129, "abbe_number": 13, "onset_of_direct_absorption_at_1_per_μm_eV": 3.59, "onset_above_band_gap_eV": 0.88, "onset_of_direct_absorption_at_10_per_μm_eV": 3.72, "direct_absorption_at_589_nm_per_μm": 0, "efficiency_of_an_ideal_solar_cell_0.5_μm_thick_by_direct_absorption_percent": 0.7}, "structure": {"cell": {"a": 4.082, "c": 17.804}, "sites": [["Y", "2a", 0, 0, 0], ["Y", "2c", "1/3", "2/3", 0.25], ["Se", "4f", "1/3", "2/3", 0.089], ["F", "2b", 0, 0, 0.25], ["F", "2d", "1/3", "2/3", 0.75]], "relaxed_in": "r²SCAN", "starting_structure": "a calculated one from the Alexandria database"}, "ground_state": {"method": "r²SCAN", "program": "dft", "energy_above_hull_meV_per_atom": 39, "magnetic_order": "none"}, "notes_on_the_results": {"notes": ["Every transition is moved up by 0.54 eV, which makes the least direct gap 3.59 eV, as in HSE06. The band gap in HSE06 is 2.71 eV, and without phonons nothing is absorbed between the two.", "The transition across r²SCAN's least direct gap, at M, is allowed: its Kane energy 2|p|²/m is 2.11 eV, as a mean over polarisations (3.2 across c and 0.00 along c).", "Some polarisation reaches 1 per μm at 3.59 eV, and at 3.93 eV all of them do, a spread of 0.34 eV. By axis, it is first reached at 3.59 eV across c and 3.93 eV along c.", "Up to 11 eV, the mean ε₂, smoothed by 0.1 eV, has 5 peaks, of which the lowest in energy and the most prominent are 6.5 at 4.1 eV, 5.2 at 5.7 eV, 6.2 at 7.0 eV and 6.2 at 7.9 eV.", "Sunlight (AM1.5G) offers 3.9 mA/cm² above the band gap of 2.71 eV, of which a film 500 nm thick on a mirror, with no reflection at its front, absorbs 0.3 by direct transitions. With only the radiative loss of a perfect absorber with that gap, a film's efficiency would be 0.7%. With so indirect a gap a real film also absorbs with a phonon's help, as silicon does, and could be far more efficient.", "Spin–orbit coupling, which is left out, narrows the least direct gap by 0.10 eV, and may move the onsets by as much.", "The remaining notes are on the crystal's structure and ground state.", "Another structure of this formula, one from the Materials Project in space group P2_1/m, lies 27 meV per atom below the crystal."]}, "run_times": {"this_property": ["HSE06 single point (12 atoms, 72 k-points): 28 s on 16 vCPUs (Intel Xeon).", "r²SCAN single point with independent-particle optics (12 atoms, 98 k-points, 137 bands, k·p interpolation between the k-points): 98 s on 4 vCPUs (Intel Xeon).", "r²SCAN single point with independent-particle optics (12 atoms, 98 k-points, 1 k-point for the optics, 43 empty bands): 33 s on 4 vCPUs (Intel Xeon).", "Together these used 16 vCPU-minutes."]}}